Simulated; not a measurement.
{"formula": "Sc2CoCu", "space_group": "P4/mmm", "property": "magnetocrystalline anisotropy and orbital moments", "method": {"name": "r²SCAN with spin–orbit coupling, in the projected form, by second variation, summed by tetrahedra", "program": "dft", "known_error": "On 20 ferromagnetic metals in our tests, given their measured structures and orders, it had the measured easy direction for 16 and the anisotropy constant within a factor of two for 10, but another order can reverse its sign. r²SCAN has no unique form for spins that can tilt. On 60 random magnets with small cells, in the DFT code but with smearing, older PAW data and coarser k-meshes, the spin–orbit part in its multicollinear form, which we trust less, differed from the projected form's by a median of 21%, and had the other sign for 6. In the projected form, second variation came within 10% of self-consistent runs for 56 of the 58 of those that had both."}, "notes": ["The anisotropy is for 0 K, and includes the dipolar energy. We haven't tested the orbital moments against measurements.", "The remaining notes are on the crystal's structure and ground state.", "r²SCAN can give a metal moments that are too large, or that the real one lacks, and can choose the wrong order."], "caution": "The crystal's structure or ground state is in some doubt; see the notes after the results.", "structure": {"cell": {"a": 3.178, "c": 6.455}, "sites": [["Sc", "2g", 0, 0, 0.2381], ["Co", "1c", 0.5, 0.5, 0], ["Cu", "1d", 0.5, 0.5, 0.5]], "relaxed_in": "r²SCAN", "starting_structure": "a calculated one from the Alexandria database"}, "values": {"anisotropy_constant_MJ_per_m3": -0.097, "anisotropy_energy_meV_per_magnetic_atom": -0.04, "easy_plane_at_right_angles_to": "c", "direction_is_clear_of_the_k_point_error": true, "orbital_moments_μB": {"spins along c": {"Sc": -0.006, "Co": 0.046}, "spins along a": {"Sc": -0.004, "Co": 0.048}}}, "ground_state": {"method": "r²SCAN", "program": "dft", "energy_above_hull_meV_per_atom": 0, "magnetic_order": "antiferromagnetic"}, "notes_on_the_results": {"notes": ["In the calculated order, spins are parallel out to 6.36 Å, and opposed in all of the Co–Co pairs at 6.45 Å and in none at 7.11 Å. The real crystal's pattern can be another.", "Spin–orbit coupling is added to the collinear state by second variation. In r²SCAN the spin moments within atomic spheres are Sc ±0.18, Co ±1.34 μB.", "The spins lie in the plane at right angles to c. Along c they cost 0.0396 meV per magnetic atom more, so K = −0.097 MJ/m³, to within about 0.008 from the k-points and how they are summed.", "In meV per magnetic atom, the energy along a less that along c is made of −0.0313 from spin–orbit coupling in second variation with smearing, −0.0010 from removing the smearing and −0.0072 from the dipolar fields between the atoms (without a sample's shape). Half the change in each element's spin–orbit energy is Sc +0.0167, Co −0.0397, Cu −0.0082. That splits what two elements cause together equally between them, and would add up to the first part if second order were exact.", "Orbital moments are means over a site's atoms, projected on orthogonalised (Löwdin) atomic orbitals, in second variation, and positive where parallel to the atom's spin.", "The dipolar part is summed over the spin density of the run without spin–orbit coupling. It leaves out each atom's field on itself, taking an atom to be all the points that lie nearest to it. With touching spheres as the atoms, it would be −0.0071 meV per magnetic atom, in place of −0.0072.", "In its projected form, r²SCAN sees the spin density only along the direction that is being tested, so a tilt of the spins away from that direction has no exchange field.", "The finest k-mesh has 2,304 points. The directions' energies are summed on it by tetrahedra, which have no smearing but converge more slowly with the k-mesh. The density, the spin and orbital moments and the elements' shares have a Gaussian smearing of 0.1 eV. The PAW data and the cutoff, of 561 eV, are the defaults of the DFT code.", "The remaining notes are on the crystal's structure and ground state.", "Learned potentials relaxed some other structures of this formula and put them higher, and DFT didn't calculate them, so one may still be lower."]}, "run_times": {"this_property": ["r²SCAN single point (8 atoms, 288 k-points, spin-polarised): 27 s on 4 vCPUs (Intel Xeon).", "NumPy and SciPy, dipolar sum over the spin density: 5 s on 4 vCPUs (Intel Xeon).", "r²SCAN single point with force-theorem magnetic anisotropy, continued from the converged state (8 atoms, 288 k-points, 2,304-point k-mesh for the non-self-consistent bands, spin-polarised): 3.0 min on 4 vCPUs (Intel Xeon).", "Together these used 14 vCPU-minutes."]}}